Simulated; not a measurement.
{"formula": "Sr2Fe2O5", "space_group": "Fmmm", "property": "Bader charges", "method": {"name": "r²SCAN+U (U = 2.5 eV on Fe), with Bader's analysis of the density", "program": "our DFT code", "known_error": "In our tests on over 100 crystals, our DFT code's and VASP's mean charges of an element differed by 0.01 e in the median, and by about 0.3 e at most, in perchlorates, where our DFT code's match a calculation with all the electrons."}, "notes": ["Sites are numbered by element in the order of the structure's list, and are given only where an element's atoms differ by 0.05 e or more.", "A Bader charge is not an oxidation state: in a salt it's usually smaller, and in an alloy it also counts how the atoms share the space.", "Our own script averages the atoms' charges, and gives any maximum of the density on a bond between two like atoms of a non-metal or metalloid to those atoms.", "The remaining notes are on the crystal's structure and ground state.", "In our tests on oxides, the gap in r²SCAN with a U missed measured ones by 0.5 eV on average, and was about as often too wide as too narrow.", "r²SCAN+U can choose the wrong magnetic order, or give one to a crystal that really has none."], "values": {"mean_charges_e": {"Sr": 1.6, "Fe": 1.79, "O": -1.36}, "charges_of_unlike_sites_e": {"Fe1": 1.86, "Fe2": 1.72}, "mean_basin_volumes_Å3": {"Sr": 15.9, "Fe": 9.2, "O": 14.6}}, "structure": {"cell": {"a": 7.83, "b": 8.007, "c": 15.724}, "sites": [["Sr", "16m", 0, 0.2345, 0.143], ["Fe", "8d", 0.25, 0, 0.25], ["Fe", "8g", 0.3198, 0, 0], ["O", "8f", 0.25, 0.25, 0.25], ["O", "8h", 0, 0.3341, 0], ["O", "8i", 0, 0, 0.2581], ["O", "16n", 0.2274, 0, 0.1095]], "relaxed_in": "r²SCAN+U (U = 2.5 eV on Fe)", "starting_structure": "a calculated one from the Materials Project"}, "ground_state": {"method": "r²SCAN+U", "program": "our DFT code", "energy_above_hull_meV_per_atom": 27, "magnetic_order": "antiferromagnetic"}, "notes_on_the_results": {"notes": ["The remaining notes are on the crystal's structure and ground state.", "The crystal's relaxation began in space group C2/m with 18 atoms in the primitive cell, and ended within 0.03 Å of the higher symmetry of space group Fmmm.", "The crystal lies 27 meV per atom above another structure of this formula, one from the Materials Project in space group Pbcm."]}, "run_times": {"this_property": ["Our DFT code, r²SCAN+U single point with Bader charges (36 atoms, 100 k-points, spin-polarised): 80 s on 16 vCPUs (AMD EPYC)."]}}